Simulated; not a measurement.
{"formula": "Pd2PtCd", "space_group": "Cmmm", "property": "electric field gradients and quadrupole couplings", "method": {"name": "r²SCAN", "program": "our DFT code", "known_error": "These runs use's own PAW data, which differ from the ground state's."}, "notes": ["The gradients are for atoms at rest. Vzz is the tensor's principal value of largest size. A coupling is the size of eQVzz/h, for the isotope's tabulated quadrupole moment Q (Stone, IAEA, INDC(NDS)-0833, 2021).", "Spin–orbit coupling is left out, which can move the gradients at and beside Pt. In our tests it moved some heavy elements' by next to nothing, and Bi's in Bi₂Se₃ by over half.", "We haven't compared a gradient at Pt with measurement, so the known error doesn't cover it."], "caution": "Some of these results are doubtful; see the notes after them.", "structure": {"cell": {"a": 5.853, "b": 7.571, "c": 2.859}, "sites": [["Pd", "4e", 0.25, 0.25, 0], ["Pt", "2c", 0.5, 0, 0.5], ["Cd", "2d", 0, 0, 0.5]], "relaxed_in": "r²SCAN", "starting_structure": "a calculated one from the Alexandria database"}, "values": {"sites": {"Pd": {"Vzz_1e21_V_per_m2": 3.53, "asymmetry": 0.73, "isotope": "105Pd", "quadrupole_coupling_size_MHz": 56.3, "highest_NQR_line_MHz": 15.6}, "Pt": {"Vzz_1e21_V_per_m2": 6.19, "asymmetry": 0.45, "Vzz_axis": "along c (towards a neighbouring Pt)"}, "Cd": {"Vzz_1e21_V_per_m2": 4.07, "asymmetry": 0.05}}}, "ground_state": {"method": "r²SCAN", "program": "our DFT code", "energy_above_hull_meV_per_atom": 7, "magnetic_order": "none"}, "notes_on_the_results": {"notes": ["At Pt, a coarser mesh of k-points changes the gradient by 7%.", "By Löwdin's projections in our DFT code, Pt's d orbitals hold 9.07 electrons, and dxy + dx²−y² − (dxz + dyz)/2 − dz² is +0.16, with z along the axis of Vzz. These counts move charge from anions to cations, so they compare only between sites with like neighbours, and to about 0.03 electron. A positive imbalance makes Vzz more positive, but uneven p orbitals, which aren't counted, often outweigh it.", "The gradient at Pd and Pt is what is left of large parts that cancel. In our repeats of gradients over 0.3 × 10²¹ V/m² that passed our other checks, our DFT code's and VASP's sizes differed by over a quarter at 3 of 36 sites of Pd.", "At Pd and Cd, a coarser mesh of k-points may change the gradient by up to a quarter, or by 0.04 × 10²¹ V/m² where it is small."]}, "run_times": {"this_property": ["Our DFT code, r²SCAN single point with electric field gradients (4 atoms, 15,884 k-points): 59 s on 16 vCPUs (Intel Xeon).", "Our DFT code, r²SCAN single point with electric field gradients on a coarser k-mesh as a check (4 atoms, 6,300 k-points): 82 s on 4 vCPUs (Intel Xeon).", "Our DFT code, r²SCAN single point (4 atoms, 3,264 k-points): 16 s on 4 vCPUs (AMD EPYC).", "Together these used 22 vCPU-minutes."]}}